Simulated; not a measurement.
{"formula": "RaAgBr3", "space_group": "C2/m", "property": "relaxed structure and formation energy", "method": {"name": "r²SCAN+rVV10", "program": "dft", "known_error": "On compounds with a large volume per atom in our tests, it missed measured formation enthalpies by 0.06 eV per atom and volumes by 1.7% on average."}, "notes": ["A learned potential took the relaxation's first steps, and DFT finished it. No distortion of lower symmetry was looked for, except any that an order of spins or orbitals brings, so the crystal may be unstable against one.", "The values with spin–orbit coupling rest on a further run, with no atom moved. All the others leave it out.", "The hull is built from a list of measured and predicted phases of these elements, in the same method. Most of those were relaxed by a learned potential and then loosely by DFT, which in a few left the potential's cell as it was.", "In our tests the cohesive energies of 22 transition metals missed by 0.4 eV per atom on average, and a compound carries its elements' errors in proportion.", "A label such as Br1 counts that element's sites, in the structure's order.", "Our list of phases has no other structure of this formula, so none was compared.", "Nearly all the compounds of Ra from which the hull is built are copies of like elements' compounds, so a missing competing phase is likelier than usual.", "Radium has no stable isotope, so this crystal is radioactive.", "r²SCAN+rVV10 puts Cu's and Ag's filled d levels too high, so such a compound's gap is typically 1 to 2 eV too narrow, and can close."], "values": {"formation_energy_eV_per_atom": -1.62, "energy_above_hull_meV_per_atom": 61, "cohesive_energy_eV_per_atom": 3.48, "band_gap_eV": 3.08, "gap_is_direct": true, "least_direct_gap_eV": 3.08, "density_g_per_cm3": 5.55, "volume_Å3_per_atom": 34.32, "magnetic_order": "none", "formation_energy_with_spin_orbit_eV_per_atom": -1.614, "band_gap_with_spin_orbit_eV": 3.03, "least_direct_gap_with_spin_orbit_eV": 3.03, "dimensions_of_bonding": 3, "is_polar": false, "nearest_neighbours_Å": {"Ag–Br": 2.64, "Ra–Br": 3.3}, "neighbours": {"Ag": "4 Br (2 at 2.64 and 2 at 2.75 Å) [AgBr₄, with angles of 89, 98, 117 and 131°]", "Ra": "8 Br at 3.30 to 3.51 Å", "Br1": "2 Ag at 2.75 Å (91° apart) and 2 Ra at 3.30 and 3.32 Å", "Br2": "1 Ag at 2.64 Å and 3 Ra (1 at 3.39, 1 at 3.42 and 1 at 3.51 Å)"}, "shortest_distances_of_other_pairs_Å": {"Ag–Ag": 3.92}, "lowest_mixture_of_other_formulas": [{"formula": "RaBr2", "space_group": "Pnma", "share_of_atoms": 0.6, "formation_energy_eV_per_atom": -2.511, "structure_is_by_analogy": true}, {"formula": "AgBr", "space_group": "Fm-3m", "share_of_atoms": 0.4, "formation_energy_eV_per_atom": -0.436, "structure_is_from": "the Materials Project"}], "energy_above_that_mixture_meV_per_atom": 61}, "structure": {"cell": {"a": 13.942, "b": 10.005, "c": 4.921, "beta": 91.13}, "sites": [["Ag", "4g", 0, 0.1962, 0], ["Ra", "4i", 0.2636, 0, 0.7681], ["Br", "4i", 0.1044, 0, 0.2618], ["Br", "8j", 0.1414, 0.3058, 0.7304]], "relaxed_in": "r²SCAN+rVV10", "before_relaxation": {"source": "a guess, made by putting other elements into another crystal's structure, with its cell estimated from like compounds, by learned potentials and a fit to DFT's volumes", "space_group": "C2/m", "cell": {"a": 14.178, "b": 10.082, "c": 4.979, "beta": 90.35}, "sites": [["Ag", "4g", 0, 0.1954, 0], ["Ra", "4i", 0.263, 0, 0.7691], ["Br", "4i", 0.1047, 0, 0.2605], ["Br", "8j", 0.1427, 0.3076, 0.7339]]}}, "notes_on_the_results": {"notes": ["Through its 4 Br, Ag shares edges with 1 Ag and 2 Ra, and corners with 6 Ra. Through its 8 Br, Ra shares faces with 2 Ra, edges with 2 Ag and 4 Ra, and corners with 6 Ag.", "The formation energy is relative to fcc Ag, bcc Ra and solid Br₂.", "The relaxed crystal is itself among the listed phases, one built by analogy with a form of BaAgBr₃.", "No moments survive from a start with parallel spins.", "The band gap is direct, at Γ."]}, "run_times": {"relaxation_and_ground_state": ["The learned potential PET-MAD, first guess at the structure, which DFT may not use (10 atoms): 16 s on 4 vCPUs (Intel Xeon).", "r²SCAN+rVV10 single point, 2 runs (10 atoms): 30 s (16 k-points) and 97 s (30 k-points, spin-polarised) on 4 vCPUs (Intel Xeon).", "r²SCAN+rVV10 single point (10 atoms, 120 k-points): 20 s on 16 vCPUs (Intel Xeon).", "r²SCAN+rVV10 relaxation (10 atoms, 30 k-points, 10 steps): 34 s on 16 vCPUs (AMD EPYC).", "r²SCAN+rVV10 single point with band energies (10 atoms, 30 k-points, bands at 62 k-points): 22 s on 16 vCPUs (Intel Xeon).", "r²SCAN+rVV10 single point with band energies (10 atoms, 30 k-points, bands at 5 k-points): 31 s on 4 vCPUs (Intel Xeon).", "r²SCAN+rVV10+SOC single point with band energies (10 atoms, 16 k-points, bands at 10 k-points): 21 s on 16 vCPUs (AMD EPYC).", "Together these used 37 vCPU-minutes."]}}